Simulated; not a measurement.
{"title": "A matched pair for the selective deposition of Ru: Ru(EtCp)₂, with BuSH as the inhibitor, on Ru(0001) and on fluorinated Si₃N₄", "precursor": "Ru(EtCp)₂ [bis(ethylcyclopentadienyl)ruthenium]", "inhibitor": "BuSH [butanethiol]", "co-reactant": "H₂ [hydrogen]", "series": ["Selective deposition: Ru(EtCp)₂ [bis(ethylcyclopentadienyl)ruthenium], after BuSH [butanethiol], on two surfaces. The first is bare Ru(0001), and the second is each member in turn"], "method": "Plane-wave PAW DFT, on periodic slabs. Learned potentials quenched any glass and proposed the poses and paths, and r²SCAN+rVV10 refined the lowest, so it gives the structures, bond lengths and charges. The other functionals' energies are single points on those structures, with hybrids only where the slab has a gap. A lower pose or path may exist, and only a few sorts of first reaction were searched. On a layer those were up to three sorts at what is left of the surface, and one attack on the inhibitor.", "known_errors": "Such calculations failed our test of whether they predict a measured selectivity. A kinetic rule, which we fixed beforehand, turned their energies into a call of growth on one surface, on the other, or with no selectivity. It was right for 22 of 50 published cases (44%), where always saying “no selectivity” is right for 25. Of the 25 selective cases it got 6 and had 3 backwards, and it called 9 of the other 25 selective. Where all the functionals agreed it was right for 19 of 38. On 24 further cases it got 11, as does that same guess. This tests the slabs, the energies and that rule together, and says nothing of any one energy's accuracy. The simpler comparisons of rates that are given here weren't tested themselves, and neither they nor the methods' agreement should be read as a forecast of whether or where a film grows. Each surface is one small, ideal patch, which is taken to stay as it is. A rate is that of the most reactive site that was found, however scarce, so a face with few such sites can seem as reactive as one with many. Steps, grain boundaries, dirt, later reactions, the precursor's decomposition in the gas and the growth of nuclei are left out, so a ratio of first steps' rates isn't a film's selectivity. This method's transition states missed our check against measurements: r²SCAN+rVV10 put 18 of 19, mostly of small molecules on silicon and metals, lower against the gas than experiments do, and was off by 0.38 eV on average (76% of their mean size, or 3.7 decades in a rate at 250 °C), and rev-vdW-DF2 by 0.30 eV (59%). A second check judged r²SCAN+rVV10's mean errors by pass marks that we fixed beforehand. Its measurements are mostly of small molecules, and its desorptions mostly of weakly bound ones, near 200 K. The 55 free-energy barriers to desorption from metals were 22% off, mostly too high, which passes, but is no better than guessing one value for all (rev-vdW-DF2 was 30% off, mostly too low, and misses). Without Au and Ag r²SCAN+rVV10's error is 32%, which would miss. The 31 on bare oxides and graphite were 18% off, which passes (rev-vdW-DF2 was 29% off, and misses). The 20 prefactors of desorption were 1.5 decades off, mostly too high, which only just passes, but is no better than guessing one value for all. The 16 free-energy barriers to a first reaction on metals were 26% off, mostly too low, which misses (rev-vdW-DF2 was 26% off, mostly too low, and misses). The 14 free-energy barriers to a layer's decomposition on metals were 51% off, mostly too high, which misses, and is no better than guessing one value for all (rev-vdW-DF2 was 50% off, and misses). The worst was four times too high, in a perfect layer that left its fragments no free site, and 3 more layers gave no value. The 10 chances that a precursor reacts at a collision were 4.2 decades off, too high in 8, which misses, and is no better than guessing one value for all (rev-vdW-DF2 was 4.0 decades off, too high in 8, and misses). About half of those references are our estimates from the dose that saturates a face, whereas the calculation is for its best site. The 12 chances that H₂ or CH₄ reacts at a collision with a metal were 1.6 decades off, too high in 12, which passes (rev-vdW-DF2 was 1.0 decades off, too high in 10, and passes). The 43 full layers' densities were 27% off, which misses. On metals the outcome was right for 42 of 43 molecules that react on heating, and 18 of 27 that leave whole, which misses. Another 5 of its slowest cases hadn't ended. No rate was checked for a precursor of Mo, Ru or Hf, on a native oxide, or for any precursor on a layer. The fluorinated Si₃N₄ slab isn't in its lowest form. The values here count from the slab as it was prepared, unless they say otherwise.", "definitions": "Energies are electronic ones, in eV, with no zero-point term. A binding energy, a top and a reaction energy count from the surface and the molecule apart, and are negative where they lie lower. A reaction's top is its highest saddle, or what stands in for one, and its products may lie higher still. Its barrier is that top above the whole molecule's bound state, as it's given. No barrier was searched between that state and the gas or a path's start, so the desorption barrier is taken as the binding's size. A reaction's values are those of the site where its path was followed, and its product may lie lower at another. A table of the fastest reaction's rates takes each method's own fastest at each temperature. But on a layer each reaction's way in from the gas was followed too, and gives the top where it's the harder step. A layer's loss counts from the intact layer, with any co-reactant apart. It's that of one of the better-held molecules, so a weaker one may go sooner, and the last ones later. A method that has no value for it is given r²SCAN+rVV10's in the fates. Those and the uptakes are a freshly dosed layer's, before any co-reactant. A star marks what is bound to the surface, and ·H a molecule or ligand that has taken up a hydrogen.", "rates": {"about": "Rates are by transition-state theory, from each named method's energies on r²SCAN+rVV10's structures, with a value for each temperature. The spread is the range of the methods' logarithms. rev-vdW-DF2 and optB88-vdW are close kin, so their agreement shows little. Gases are ideal, with their translation, rigid rotation, symmetry number and spin. Calculated vibrations are r²SCAN+rVV10's harmonic ones, of the whole molecule and of the surface's light atoms that it engages. A small imaginary one counts as real, and any under 50 cm⁻¹ is raised to that. Estimated vibrations come from a rule of ours, which turns a gas's rigid motions into soft vibrations and is fitted to calculated ones, so their prefactors are only typical ones. On 919 calculated states, most of them outside that fit, it misses the free energy's thermal part by 12% on average (about 13-fold in a rate at 280 °C), and by far more with bulky ligands, so it's shifted to match a like calculated state where there is one. For a bulky precursor that is bonded or reacting on an insulator's layer, that shift instead comes from fits of ours to how tightly its structure is held, made on about 4,000 calculated states. With each face left out in turn, they miss those states' thermal part by 5% on average (about threefold in a rate at 250 °C). They're less sure in the most crowded states, and at a top that is no saddle. On a conductor's layer the same fits are used, and are less sure, since they were made on insulators. They're corrected there by half of their mean miss on the clean face, for that precursor or else for others. Every site is taken to cover 0.2 nm², to match the calculated one, to ignore its neighbours and to trap each molecule that strikes it while it's empty. Desorption follows from that by detailed balance. “At once” marks a constant over kT/h, about 10¹³ s⁻¹, where this theory fails and no spread is given. A reaction's rate is how fast an unreacted site is converted for good, if that were its only reaction. A product can fall back until its by-product leaves, or until a further step uses it up, which is assumed to take a second. Only the time that a site spends unreacted is counted, so a rate can exceed that step's. A layer's group that leaves as a molecule counts as lost only once it's in the gas. An H atom that splits off an arriving molecule on a metal is assumed not to return. The rate includes the wait for a molecule, so it can't exceed the collisions, and methods that all reach that limit may still differ on the barrier. Tunnelling, other conformers and a weakly bound molecule's free gliding are left out, so the spread isn't the whole error. These are single steps on an ideal face, and not rates of growth.", "celsius": [150, 250, 350], "pressures_Pa": {"precursor": 10, "inhibitor": 100, "co-reactant": 100}}, "surfaces": {"Ru(0001)": {"is": "bare Ru(0001)", "work_function_eV": {"r²SCAN+rVV10": 5.15}}, "fluorinated Si₃N₄": {"is": "amorphous Si₃N₄ with 4.3 F and 4.3 NH per nm²", "note": "This is one patch of 1.2 nm² of one glass, whose sites differ from each other and from other patches'. Its top has tetrahedra that share an edge, which may be unusually reactive.", "slab's_band_edges_from_the_vacuum_eV": {"r²SCAN+rVV10": {"highest_filled": -6.24, "lowest_empty": -2.17}, "HSE06-D3(BJ)": {"highest_filled": -6.92, "lowest_empty": -1.94}}}}, "precursor_on_the_clean_surfaces": {"Ru(0001)": {"cell": "1.01 nm², 64 atoms before the gas, 3×3 k-points and 510 eV", "doubts": ["Some of these results are doubtful; see the notes after them."], "whole_molecule": {"held_by": "3 bonds between its Ru and the face's Ru and 5 bonds between its C and the face's Ru", "shortest_distances_Å": {"its Ru to the face's Ru": 2.56, "its C to the face's Ru": 2.14}, "its_most_stretched_bond": "Ru–C, by 114%", "bader_charge_of_the_bound_molecule_e": -0.38, "binding_energy_eV": {"r²SCAN+rVV10": -3.15, "rev-vdW-DF2": -2.7, "optB88-vdW": -2.62, "spread": "0.53 eV (17%)"}, "vibrations": "calculated", "desorption": {"log10_prefactor_per_second_at_250_C": 18.1, "log10_rate_constant_per_second": {"r²SCAN+rVV10": [-20.3, -13.0, -8.0], "rev-vdW-DF2": [-15.0, -8.6, -4.3], "optB88-vdW": [-14.0, -7.9, -3.7], "spread": [6.3, 5.1, 4.3]}}}, "fastest_reaction_by_r²SCAN+rVV10_at_250_C": {"equation": "Ru(EtCp)₂ → C₁₄H₁₇Ru* + H*, by C–H scission", "doubts": ["Its top is the highest structure on the lowest way through all that DFT's search calculated, and may be no true saddle.", "Some of these results are doubtful; see the notes after them."], "sort": "scission of one of its C–H bonds", "lengths_at_its_top_Å": {"C–H, parting": 1.44}, "bader_charge_of_the_gas's_atoms_at_its_end_e": -0.59, "reaction_energy_eV": {"r²SCAN+rVV10": -3.94, "rev-vdW-DF2": -3.44, "optB88-vdW": -3.31, "spread": "0.63 eV (16%)"}, "vibrations": "calculated", "log10_prefactor_per_second_at_250_C": 13.0, "notes_on_the_results": {"doubts": ["An approximate top stands in for its transition state, so its rate is rough.", "On its path the molecule comes near its periodic image, so the values include that contact."]}}, "other_reactions": [{"equation": "Ru(EtCp)₂ → Ru(EtCp)* + EtCp*", "no_result": "DFT followed it, but its top, its product or its rate was unsound, so its values are left out. As calculated it wasn't clearly faster than those that are given, though it might be."}], "notes_on_the_results": {"doubts": ["The bound molecule comes within 2.3 Å of its periodic image, so its energy includes that contact.", "The bound molecule has a bond far longer than in the gas (Ru–C, by 114%), so it's only loosely called whole. Its binding, and the barriers that count from it, are those of a molecule that has already opened or partly come apart."]}}, "fluorinated Si₃N₄": {"cell": "1.16 nm², 95 atoms before the gas, 1×1 k-points and 570 eV", "doubts": ["Some of these results are doubtful; see the notes after them."], "whole_molecule": {"held_by": "no bond or hydrogen bond, going by distances", "shortest_distances_Å": {"its H to the face's F": 2.35}, "bader_charge_of_the_bound_molecule_e": 0.03, "binding_energy_eV": {"r²SCAN+rVV10": -0.87, "rev-vdW-DF2": -0.76, "optB88-vdW": -1.07, "HSE06-D3(BJ)": -1.0, "ωB97M-V": -0.98, "spread": "0.31 eV (36%)"}, "vibrations": "calculated", "desorption": {"log10_prefactor_per_second_at_250_C": 17.3, "log10_rate_constant_per_second": {"r²SCAN+rVV10": [8.2, 10.0, 11.1], "rev-vdW-DF2": [9.5, 11.0, 12.0], "optB88-vdW": [5.8, 8.0, 9.5], "HSE06-D3(BJ)": [6.7, 8.8, 10.1], "ωB97M-V": [6.9, 8.9, 10.2], "spread": [3.7, 3.0, 2.5]}}}, "fastest_reaction_by_r²SCAN+rVV10_at_250_C": {"equation": "N–H* + Ru(EtCp)₂ → N–Ru(EtCp)* + EtCpH", "sort": "exchange of its EtCp with the face's N–H", "lengths_at_its_top_Å": {"N–H, parting": 1.38, "H–C, forming": 1.33, "Ru–N, forming": 2.18}, "reaction_energy_with_the_by_product_in_the_gas_eV": {"r²SCAN+rVV10": 2.42, "rev-vdW-DF2": 2.34, "optB88-vdW": 2.11, "HSE06-D3(BJ)": 2.35, "ωB97M-V": 2.48, "spread": "0.37 eV (15%)"}, "desorption_barrier_of_the_by_product_eV": {"r²SCAN+rVV10": 1.8, "rev-vdW-DF2": 1.72, "optB88-vdW": 1.8, "HSE06-D3(BJ)": 1.68, "ωB97M-V": 1.73, "spread": "0.12 eV (7%)"}, "vibrations": "calculated", "log10_prefactor_per_second_at_250_C": 12.9}, "other_reactions": [{"equation": "Ru(EtCp)₂ → Ru(EtCp)* + EtCp*, opening one of the face's Si–N bonds", "r²SCAN+rVV10": {"reaction_energy_eV": 1.86}, "notes_on_the_results": {"doubts": ["At 250 °C its product mostly falls back."]}}], "notes_on_the_results": {"doubts": ["The bound molecule comes within 2.4 Å of its periodic image, so its energy includes that contact."]}}}, "inhibitor_on_the_clean_surfaces": {"Ru(0001)": {"cell": "1.01 nm², 64 atoms before the gas, 3×3 k-points and 510 eV", "whole_molecule": {"held_by": "2 bonds between its S and the face's Ru", "shortest_distances_Å": {"its S to the face's Ru": 2.3}, "bader_charge_of_the_bound_molecule_e": -0.01, "binding_energy_eV": {"r²SCAN+rVV10": -2.08, "rev-vdW-DF2": -1.77, "optB88-vdW": -1.71, "spread": "0.37 eV (18%)"}, "vibrations": "calculated", "desorption": {"log10_prefactor_per_second_at_250_C": 18.3, "log10_rate_constant_per_second": {"r²SCAN+rVV10": [-5.8, -1.2, 1.9], "rev-vdW-DF2": [-2.1, 1.8, 4.5], "optB88-vdW": [-1.4, 2.4, 4.9], "spread": [4.4, 3.6, 3.0]}}}, "fastest_reaction_by_r²SCAN+rVV10_at_250_C": {"equation": "BuSH → SBu* + H*, by S–H scission", "sort": "scission of its S–H bond", "lengths_at_its_top_Å": {"S–H, parting": 1.4}, "bader_charge_of_the_gas's_atoms_at_its_end_e": -0.54, "vibrations": "calculated", "log10_prefactor_per_second_at_250_C": 12.3}, "other_reactions": [{"equation": "BuSH → C₄H₉S* + H*, by C–H scission", "doubts": ["Some of these results are doubtful; see the notes after them."], "notes_on_the_results": {"doubts": ["Its reaction energy is that of a lower form of the product, to which no way was calculated."]}}]}, "fluorinated Si₃N₄": {"cell": "1.16 nm², 95 atoms before the gas, 1×1 k-points and 570 eV", "whole_molecule": {"held_by": "1 hydrogen bond between its S and the face's H", "shortest_distances_Å": {"its S to the face's H": 2.69}, "bader_charge_of_the_bound_molecule_e": 0.03, "binding_energy_eV": {"r²SCAN+rVV10": -0.7, "rev-vdW-DF2": -0.65, "optB88-vdW": -0.84, "HSE06-D3(BJ)": -0.8, "ωB97M-V": -0.78, "spread": "0.19 eV (27%)"}, "vibrations": "calculated", "desorption": {"log10_prefactor_per_second_at_250_C": 16.7, "log10_rate_constant_per_second": {"r²SCAN+rVV10": [9.8, 11.1, 12.0], "rev-vdW-DF2": [10.4, 11.6, 12.4], "optB88-vdW": [8.1, 9.8, 10.9], "HSE06-D3(BJ)": [8.6, 10.2, 11.2], "ωB97M-V": [8.9, 10.4, 11.4], "spread": [2.3, 1.8, 1.5]}}}, "fastest_reaction_by_r²SCAN+rVV10_at_250_C": {"equation": "BuSH → SBu* + H*, by S–H scission, opening one of the face's Si–N bonds", "doubts": ["Some of these results are doubtful; see the notes after them."], "sort": "scission of its S–H bond", "lengths_at_its_top_Å": {"S–H, parting": 1.64, "N–Si, parting": 1.84, "H–N, forming": 1.32, "S–Si, forming": 2.63}, "bader_charge_of_the_gas's_atoms_at_its_end_e": -0.26, "vibrations": "calculated", "log10_prefactor_per_second_at_250_C": 11.8, "notes_on_the_results": {"doubts": ["By r²SCAN+rVV10 at 250 °C its product mostly falls back, so its rate rests on the assumed further step, and would be higher if that is quicker."]}}, "other_reactions": [{"equation": "F* + BuSH → SBu* + HF", "r²SCAN+rVV10": {"reaction_energy_with_the_by_product_in_the_gas_eV": 0.79}}]}}, "inhibitor_layers": {"Ru(0001)": {"form": "a layer of C₄H₉S from BuSH, held by S–Ru bonds (BuSH → C₄H₉S* + ½ H₂)", "molecules_in_the_cell": 9, "molecules_per_nm2": 5.7, "height_Å": 7.7, "bonds_to_the_face": {"S–Ru": {"for_each_molecule": 2.8, "mean_Å": 2.37}}, "share_of_the_face_hidden_from_above": 0.99, "widest_opening_from_above_Å": 0.2, "widest_opening_with_one_missing_Å": 2.3, "energy_of_adding_the_first_eV": {"r²SCAN+rVV10": -2.93, "rev-vdW-DF2": -2.64, "optB88-vdW": -2.6, "spread": "0.33 eV (11%)"}, "loss_by_heat": {"equation": "C₄H₉S* → C₄H₉* + S*", "doubts": ["Some of these results are doubtful; see the notes after them."], "reaction_energy_eV": {"r²SCAN+rVV10": 0.16, "rev-vdW-DF2": 0.11, "optB88-vdW": 0.09, "spread": "0.07 eV (44%)"}, "vibrations": "calculated and estimated", "log10_rate_of_crossing_its_top_per_molecule_per_second": {"r²SCAN+rVV10": [4.7, 6.3, 7.4], "rev-vdW-DF2": [5.4, 6.8, 7.8], "optB88-vdW": [5.0, 6.5, 7.6], "spread": [0.7, 0.5, 0.4]}, "notes_on_the_results": {"doubts": ["By r²SCAN+rVV10 at 250 °C its product mostly falls back, so its rate of crossing is an upper limit on its decomposing by this path.", "In C₄H₉S* → C₄H₉* + S* nothing was followed to the gas. Its products were reached by no joined path, and may still lie far above their lowest places. So the molecule may decompose nearly as fast as it crosses that top.", "Its reaction energy is that of a lower form of the product, to which no way was calculated.", "The layer is crowded, in that its weakest molecule gains 1.0 eV less than a lone one in r²SCAN+rVV10. Any one molecule's loss can relieve that, so a fast loss may only thin the layer.", "Some states of C₄H₉S* → C₄H₈ + SH* were found at another of the layer's molecules than its first path, so the atoms that are listed for those may be a bystander's."]}}, "loss_by_H₂": {"equation": "C₄H₉S* + H₂ → BuSH + H*", "doubts": ["Some of these results are doubtful; see the notes after them."], "note": "In r²SCAN+rVV10 its top is crossed far faster than this, and the rate is set by the escape of what leaves.", "reaction_energy_with_the_by_product_adsorbed_eV": {"r²SCAN+rVV10": 0.46, "rev-vdW-DF2": 0.58, "optB88-vdW": 0.65, "spread": "0.19 eV (41%)"}, "reaction_energy_with_the_by_product_in_the_gas_eV": {"r²SCAN+rVV10": 1.57, "rev-vdW-DF2": 1.49, "optB88-vdW": 1.74, "spread": "0.25 eV (16%)"}, "vibrations": "calculated", "log10_rate_per_molecule_per_second": {"r²SCAN+rVV10": [-9.5, -5.2, -2.9], "rev-vdW-DF2": [-7.8, -4.5, -2.4], "optB88-vdW": [-10.8, -6.9, -4.3], "spread": [3.0, 2.4, 1.9]}, "notes_on_the_results": {"doubts": ["Another proposed path, which might be lower, came to nothing in DFT.", "A stretch of its way has no located saddle, and a higher one may lie there.", "Its saddle is very loose, or another motion's.", "This is of H₂'s binding. No bound state of the whole molecule was found.", "The layer is crowded, in that its weakest molecule gains 1.0 eV less than a lone one in r²SCAN+rVV10. Any one molecule's loss can relieve that, so a fast loss may only thin the layer."]}}}, "fluorinated Si₃N₄": {"form": "a layer of C₄H₉S and H from BuSH, held by S–Si bonds, in which each molecule has opened one of the face's own bonds (BuSH → C₄H₉S* + H*)", "doubts": ["Some of these results are doubtful; see the notes after them."], "molecules_in_the_cell": 2, "molecules_per_nm2": 1.7, "height_Å": 4.8, "bonds_to_the_face": {"S–Si": {"for_each_molecule": 1.0, "mean_Å": 2.11}}, "share_of_the_face_hidden_from_above": 0.54, "widest_opening_from_above_Å": 4.5, "widest_opening_with_one_missing_Å": 7.5, "face's_protons_left_in_the_cell": {"N–H": 7}, "energy_of_adding_the_first_eV": {"r²SCAN+rVV10": -1.66, "rev-vdW-DF2": -1.41, "optB88-vdW": -1.62, "HSE06-D3(BJ)": -1.76, "ωB97M-V": -1.66, "spread": "0.35 eV (21%)"}, "notes_on_the_results": {"doubts": ["By r²SCAN+rVV10 this form wouldn't be taken up in 100 s at 100 Pa and then stay for a second, between 100 and 300 °C, so the layer may not form.", "Its first molecule's energy is -1.67 eV in r²SCAN+rVV10, where the separate calculation of its reactions on the clean face gave -0.65, at another site or in another pose or cell."]}}}, "precursor_on_a_full_layer": {"Ru(0001)": {"note": "These take the layer as given, though r²SCAN+rVV10 doesn't show it to stay at 150 or 250 or 350 °C.", "not_searched": ["The clean face's reaction Ru(EtCp)₂ → Ru(EtCp)* + EtCp* wasn't searched here."], "whole_molecule": {"held_by": "no bond or hydrogen bond, going by distances", "shortest_distances_Å": {"its H to an inhibitor's H": 2.16}, "height_of_its_Ru_above_the_undisturbed_layer's_highest_heavy_atom_Å": 3.6, "bader_charge_of_the_bound_molecule_e": 0.01, "binding_energy_eV": {"r²SCAN+rVV10": -0.57, "rev-vdW-DF2": -0.49, "optB88-vdW": -0.75, "spread": "0.26 eV (46%)"}, "vibrations": "estimated", "desorption": {"log10_rate_constant_per_second": {"r²SCAN+rVV10": [12.7, "at once", "at once"], "rev-vdW-DF2": ["at once", "at once", "at once"], "optB88-vdW": [10.7, 12.1, 13.1]}}}}, "fluorinated Si₃N₄": "It wasn't calculated, since this layer isn't shown to stay at any of these temperatures, by any of the methods."}, "precursor_on_a_layer_with_one_molecule_missing": {"fluorinated Si₃N₄": "It wasn't calculated, since this layer isn't shown to stay at any of these temperatures, by any of the methods."}, "comparison": {"about": "These are calculated steps on ideal slabs, and no forecast of whether or where a film grows, even where the methods agree. A rule that we built on such steps called 22 of 50 published cases of selective deposition rightly (44%), where always saying “no selectivity” gets 25. What follows comes from the same states as the rates above. The precursor's uptake is how often an empty site gains it for at least a second. Where the bound molecule stays that long, every collision is assumed to count, less any that a calculated saddle before that state turns back. Otherwise it's the collisions times the chance of its likeliest reaction that leaves its central atom there. It has a range where a product can fall back or carry that atom off, or where the whole molecule, if it ignored its neighbours, would fill most sites but leaves within a second, as the further step that uses that state up takes a second or no time. Where r²SCAN+rVV10 has a by-product leave within that second, its calculated exit is the further step, and gives no range. By our own criterion the inhibitor stays where a lone molecule takes the layer's form within 100 s at 100 Pa, and then can't return to the gas within a second. A form that loses an H to a metal, or an acidic one to a bare metallic nitride's N or a metal's adsorbed O (whose hop to the metal is assumed), stays instead unless it's over 0.2 eV uphill in free energy, with that H adsorbed or gone as H₂ at 0.1 Pa, and always where we lack the H's energy. The layer is then taken to be complete, unless heat removes one of its molecules, or takes one over the top of a scission on a metal (other than a β hydrogen's), within a second, which may only thin it, and the precursor then has no rate. Nor has it where a form that wouldn't last crosses such a top, or loses one of two fragments other than H, sooner than it returns to the gas. Otherwise, where no form stays the surface is taken to be clean, though a few molecules may still break there, and where only another form does, whose layer wasn't calculated, the precursor has no rate. A layer is full by our own cut-off on what a further molecule gains, and a missing molecule's site is as it was before the inhibitor came. Further bonds, cross-links and reactions of a molecule's leftover ligands are left out, and only a few sorts of loss were searched. A form that has given off a by-product is assumed not to return, though on a hydroxylated oxide it might, by taking a neighbouring OH's proton.", "the_inhibitor's_fate": {"Ru(0001)": {"r²SCAN+rVV10": ["thins or decomposes", "thins or decomposes", "thins or decomposes"], "rev-vdW-DF2": ["thins or decomposes", "thins or decomposes", "thins or decomposes"], "optB88-vdW": ["thins or decomposes", "thins or decomposes", "thins or decomposes"]}, "fluorinated Si₃N₄": {"r²SCAN+rVV10": ["doesn't stay by the paths that were found", "doesn't stay by the paths that were found", "doesn't stay by the paths that were found"], "rev-vdW-DF2": ["doesn't stay by the paths that were found", "doesn't stay by the paths that were found", "doesn't stay by the paths that were found"], "optB88-vdW": ["has no known fate (its layer's energies and a lone molecule's disagree)", "has no known fate (its layer's energies and a lone molecule's disagree)", "has no known fate (its layer's energies and a lone molecule's disagree)"], "HSE06-D3(BJ)": ["doesn't stay by the paths that were found", "doesn't stay by the paths that were found", "has no known fate (its layer's energies and a lone molecule's disagree)"], "ωB97M-V": ["doesn't stay by the paths that were found", "doesn't stay by the paths that were found", "doesn't stay by the paths that were found"]}}, "log10_of_the_precursor's_uptake_on_Ru(0001)_over_that_on_fluorinated Si₃N₄": {"without the inhibitor": {"r²SCAN+rVV10": ["24.2 to 27.0", 22.0, 18.4], "rev-vdW-DF2": ["24.3 to 26.4", 21.3, 18.1], "optB88-vdW": ["20.5 to 23.3", 19.0, 15.9], "spread": [3.8, 3.0, 2.5]}}, "at_250_C": {"the inhibitor": "By r²SCAN+rVV10, on Ru(0001) the inhibitor thins or decomposes, and on fluorinated Si₃N₄ it doesn't stay by the paths that were found. On Ru(0001) heat breaks up a better-held molecule of the layer in very roughly 10^-6 s (C₄H₉S* → C₄H₉* + S*, +0.2 eV), though its fragments may rejoin. What that leaves can differ from the calculated gap. By optB88-vdW, on fluorinated Si₃N₄ it has no known fate (its layer's energies and a lone molecule's disagree).", "without the inhibitor": "By r²SCAN+rVV10, on Ru(0001) the precursor binds by 3.2 eV and stays, and is assumed to be taken up at every collision, which is an upper limit, as any barrier on its way in is left out. On Ru(0001) its bound state already has a bond far longer than in the gas, and so is partly reacted. On fluorinated Si₃N₄ the precursor is taken up by reacting (N–H* + Ru(EtCp)₂ → N–Ru(EtCp)* + EtCpH), at under 10^-10 s⁻¹. Its calculated uptake is at least tenfold faster on Ru(0001) by all 3 methods."}}, "run_times": {"about": "Measured hours of all the calculations that this pair draws on, most of which other records share. A card is a GPU.", "programs": ["dft", "dft", "PET-MAD-S 1.6.0", "dft-python", "simple-dftd3 1.7"], "r²SCAN+rVV10": {"core_hours": 2556.14, "card_hours": 0.26}, "rev-vdW-DF2": {"core_hours": 223.74}, "optB88-vdW": {"core_hours": 276.34}, "HSE06-D3(BJ)": {"core_hours": 31.38}, "ωB97M-V": {"core_hours": 96.12}, "searches, and other runs": {"core_hours": 999.05, "card_hours": 0.33}}}